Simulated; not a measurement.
{"formula": "FeCuSb", "space_group": "P4/nmm", "property": "phonon spectrum", "method": {"name": "harmonic phonons by finite displacements in r²SCAN", "program": "The DFT code for the forces and phonopy 4.13 for the interpolation, with our own scripts for the force constants and sums", "known_error": "In our tests on crystals that r²SCAN makes magnetic metals, the highest optical frequency at Γ, without any longitudinal shift, was typically 4% from the measured one and at worst 19% (12 crystals), but it gave a stable ferromagnet (hcp Co) a large imaginary mode in two programs."}, "notes": ["The force constants are from frozen waves at 8 distinct wavevectors, on a superlattice that is at least 10 Å across.", "The electrons are smeared by 0.15 eV, which weakens any anomaly that comes from the Fermi surface.", "The sums over the modes are given whether or not the crystal survives to each temperature, and leave out anharmonicity, thermal expansion, the electrons' part and the spins' part.", "The k-points can move a metal's low modes far: in our tests a denser mesh raised one by half in one metal, and made a large imaginary one real in another.", "An instability that the Fermi surface causes between the calculated wavevectors could be missed, as could a weak one to a uniform strain.", "The Debye temperature is that of a Debye spectrum with the same mean frequency, and can lie far from the usual one, which rests on the sound waves.", "The dispersion's lines are in the reciprocal axes of the conventional cell, and run from Γ up to the wave that doubles the primitive cell. A point with * is interpolated, which is least sure for the lowest branches, and can make a real mode imaginary.", "The values leave out spin–orbit coupling.", "The remaining notes are on the crystal's structure and ground state.", "r²SCAN puts the magnetic metals Cr, Fe and Co too low in energy beside many of their compounds, so one that has been made can seem unstable, most of all where that element is among its competing phases.", "In square sheets of Fe in tetrahedra, r²SCAN gives moments that are too large, and often a gap. Real crystals with such sheets are mostly metals, with smaller moments or, as in FeSe and LiFeAs, no magnetic order.", "r²SCAN can give a metal moments that are too large, or that the real one lacks, and can choose the wrong order."], "structure": {"origin_choice": 2, "cell": {"a": 3.874, "c": 6.372}, "sites": [["Fe", "2a", 0.75, 0.25, 0], ["Cu", "2c", 0.25, 0.25, 0.2771], ["Sb", "2c", 0.25, 0.25, 0.6965]], "relaxed_in": "r²SCAN", "starting_structure": "a calculated one from the Materials Cloud three-dimensional crystals database, as copied in the data set Massive Atomic Diversity"}, "values": {"has_imaginary_modes": false, "highest_frequency_cm-1": 255, "optical_frequencies_at_gamma_cm-1": [83, 83, 127, 136, 136, 153, 153, 156, 156, 157, 170, 206, 206, 229, 243], "frequencies_at_zone_boundary_cm-1": {"Z": [45, 45, 74, 74, 111, 114, 126, 126, 126, 152, 152, 161, 161, 163, 207, 207, 231, 255], "A": [64, 64, 92, 92, 98, 98, 145, 145, 149, 149, 165, 165, 166, 166, 199, 199, 250, 250], "M": [80, 80, 106, 106, 107, 107, 116, 116, 135, 135, 144, 144, 173, 173, 212, 212, 246, 246], "R": [84, 84, 92, 92, 113, 113, 129, 129, 139, 139, 157, 157, 192, 192, 195, 195, 245, 245], "X": [97, 97, 100, 100, 115, 115, 126, 126, 130, 130, 141, 141, 197, 197, 199, 199, 239, 239]}, "dispersion_cm-1": {"(ζ, 0, 0)": {"ζ = 0": [0, 0, 0, 83, 83, 127, 136, 136, 153, 153, 156, 156, 157, 170, 206, 206, 229, 243], "ζ = 1/8*": [24, 30, 47, 86, 90, 125, 134, 135, 147, 151, 152, 157, 159, 177, 206, 206, 230, 243], "ζ = 1/4*": [51, 57, 89, 93, 103, 121, 129, 131, 134, 144, 145, 156, 172, 185, 205, 206, 233, 242], "ζ = 3/8*": [78, 81, 101, 111, 113, 121, 122, 125, 126, 135, 136, 151, 186, 193, 203, 203, 237, 241], "ζ = 1/2": [97, 97, 100, 100, 115, 115, 126, 126, 130, 130, 141, 141, 197, 197, 199, 199, 239, 239]}, "(ζ, ζ, 0)": {"ζ = 0": [0, 0, 0, 83, 83, 127, 136, 136, 153, 153, 156, 156, 157, 170, 206, 206, 229, 243], "ζ = 1/8*": [28, 34, 71, 86, 97, 123, 126, 141, 144, 149, 153, 154, 155, 184, 205, 206, 232, 243], "ζ = 1/4": [54, 70, 94, 100, 112, 120, 126, 129, 140, 142, 149, 149, 153, 195, 202, 208, 237, 243], "ζ = 3/8*": [73, 85, 100, 102, 103, 119, 122, 123, 135, 136, 145, 150, 165, 178, 211, 211, 244, 245], "ζ = 1/2": [80, 80, 106, 106, 107, 107, 116, 116, 135, 135, 144, 144, 173, 173, 212, 212, 246, 246]}, "(0, 0, ζ)": {"ζ = 0": [0, 0, 0, 83, 83, 127, 136, 136, 153, 153, 156, 156, 157, 170, 206, 206, 229, 243], "ζ = 1/8*": [16, 16, 31, 82, 82, 127, 134, 134, 153, 153, 157, 157, 158, 166, 206, 206, 229, 245], "ζ = 1/4*": [30, 30, 60, 79, 79, 125, 130, 130, 152, 153, 153, 159, 159, 161, 206, 206, 230, 250], "ζ = 3/8*": [41, 41, 76, 76, 88, 124, 127, 127, 135, 153, 153, 161, 161, 162, 207, 207, 231, 254], "ζ = 1/2": [45, 45, 74, 74, 111, 114, 126, 126, 126, 152, 152, 161, 161, 163, 207, 207, 231, 255]}}, "density_of_states": {"bin_width_cm-1": 20, "percent_of_modes": [0, 1, 2, 6, 13, 11, 16, 18, 7, 6, 9, 3, 8]}, "mean_frequency_cm-1": 146, "mean_frequency_by_element_cm-1": {"Fe": 180, "Cu": 136, "Sb": 123}, "debye_temperature_of_the_mean_frequency_K": 280, "widest_gap_cm-1": 17, "branch_groups": [{"branches": 16, "range_cm-1": [0, 212], "kinetic_energy_percent": {"Cu": 36, "Sb": 36, "Fe": 28}}, {"branches": 2, "range_cm-1": [229, 255], "kinetic_energy_percent": {"Fe": 80, "Cu": 10, "Sb": 10}}], "zero_point_energy_meV_per_atom": 27.2, "vibrational_free_energy_meV_per_atom": {"50 K": 27, "100 K": 22, "200 K": 2, "298 K": -31, "600 K": -173, "1000 K": -421}, "vibrational_entropy_J_per_K_mol_atoms": {"50 K": 3.6, "100 K": 12.6, "200 K": 26.7, "298 K": 36.0, "600 K": 53.0, "1000 K": 65.6}, "isochoric_heat_capacity_J_per_K_mol_atoms": {"50 K": 8.2, "100 K": 17.4, "200 K": 22.6, "298 K": 23.8, "600 K": 24.7, "1000 K": 24.8}, "isochoric_specific_heat_at_298_K_J_per_g_K": 0.296, "mean_on_site_force_constant_N_per_m": {"Fe": 115, "Cu": 76, "Sb": 122}, "rms_displacement_along_one_axis_at_298_K_Å": {"Fe": 0.084, "Cu": 0.096, "Sb": 0.08}, "rms_displacement_along_one_axis_at_0_K_Å": {"Fe": 0.044, "Cu": 0.047, "Sb": 0.036}, "rms_displacement_by_axis_at_298_K_Å": {"Fe": {"c": 0.072, "perpendicular to c": 0.09}, "Cu": {"c": 0.096, "perpendicular to c": 0.096}, "Sb": {"c": 0.076, "perpendicular to c": 0.082}}}, "ground_state": {"method": "r²SCAN", "program": "dft", "energy_above_hull_meV_per_atom": 45, "magnetic_order": "ferromagnetic"}, "notes_on_the_results": {"notes": ["The zone's boundary is listed only where a wave doubles the cell. The softest mode there has 48% of its kinetic energy on Sb, 30% on Cu and 22% on Fe, and moves the atoms mostly perpendicular to c.", "The forces are those of its calculated ferromagnetic order at 0 K."]}, "run_times": {"this_property": ["r²SCAN single point (6 atoms, 1,024 k-points, spin-polarised): 38 s on 4 vCPUs (AMD EPYC).", "r²SCAN single point, 25 runs (spin-polarised): from 39 s (6 atoms, 1,024 k-points) to 4.2 min (24 atoms, 256 k-points) on 16 vCPUs (AMD EPYC), summing to 50 min.", "phonopy, phonon spectrum and thermal properties from given force constants (6 atoms): 2 s on 4 vCPUs (AMD EPYC).", "phonopy, phonon density of states from given force constants (6 atoms): 2 s on 4 vCPUs (AMD EPYC).", "phonopy, phonon dispersion from given force constants (6 atoms): 2 s on 4 vCPUs (AMD EPYC).", "Together these used 13 vCPU-hours."]}}